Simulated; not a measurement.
{"material": "amorphous SiO₂/largely crystalline HfO₂ with an oxide layer of 75% In and 25% Lu", "family": "dipole layers between amorphous silica and largely crystalline hafnia", "design": {"dopant": "In", "codopant": "Lu", "share": 25}, "added_cations_1e14_per_cm2": {"In": 5.44, "Lu": 1.81}, "method": "Learned potentials made this structure. NEP89 quenched the two films, and PET-MAD relaxed them, and then, with every mass set to 25 u, melted the middle of the stack at 5000 K, held it at 3200 K for 4.5 ps, cooled it to 1400 K in 9 ps and then to 100 K, and relaxed it. r²SCAN at 500 eV (PAW, Γ point, dipole correction) then relaxed it for up to 12 steps, towards 0.12 eV/Å. Atoms tagged 0 stayed where the potentials put them, and those tagged 2 moved as one body. The undoped stacks' and crystalline oxides' values were calculated beforehand in the DFT code, with the same PAW files. A threshold shift is the vacuum step of a blank, which is the same stack with a layer of HfO₂, less this stack's.", "check_against_measurements": "This method missed its check: for six elements, differences between mean shifts were 0.32 V off, where 0.25 was allowed and predicting no change gives 0.44. That supports a large change's direction, and not its size. The other quantities are unchecked. No measured shift was compared for In. No measured shift was compared for Lu.", "limits": "There is no silicon channel, gate metal or fixed charge, and the layer was put at the interface by hand. The potentials have no explicit long-range electrostatics. PET-MAD's energies favour large dipoles more than r²SCAN's do, so it probably exaggerates differences between layers. The slab's free faces can set its gap. The melt's height is fixed by an assumed volume for each oxide, which the added thickness mostly repeats.", "note": "This is one small glass. Its step scatters from glass to glass by 0.6 to 1.2 V, depending on the layer, so only the mean of many is a prediction. A state's shares are as the DFT code divides it among the atoms, and another division would give other shares.", "zero_of_the_shifts": "The blank only adds HfO₂ to HfO₂, which should shift nothing, yet its vacuum step lies 0.26 ± 0.05 V from that of the stack with no layer, for an unknown cause. So the zero of these shifts is unsure by about that much, and those from the blank were mostly more negative than the measured ones. This layer's mean shift is negative from the blank and positive from the stack with no layer, so the calculation doesn't show which way it moves a threshold.", "threshold_shift_of_all_cells_V": {"mean": -0.205, "standard_error": 0.072, "cells": 127, "mean_from_the_stack_with_no_layer": 0.057}, "r2SCAN": {"vacuum_step_hafnia_less_silica_eV": -1.382, "slab_gap_eV": 2.786, "highest_filled_state_shares": {"O": 0.94, "Si": 0.0, "Hf": 0.05, "In": 0.0, "Lu": 0.0}, "lowest_empty_state_shares": {"O": 0.53, "Si": 0.03, "Hf": 0.04, "In": 0.39, "Lu": 0.01}, "threshold_shift_V": -0.243, "largest_force_left_eV_per_angstrom": 0.096, "dopants": {"In": {"effective_coordination_number": 4.66, "oxygen_bond_angstrom": 2.12, "share_of_its_oxygens_on_Si": 0.36, "share_of_its_oxygens_on_Hf": 0.73}, "Lu": {"effective_coordination_number": 5.48, "oxygen_bond_angstrom": 2.197, "share_of_its_oxygens_on_Si": 0.56, "share_of_its_oxygens_on_Hf": 0.33}}, "Si_O_Si_bridges": 38, "oxygens_on_one_Si": 21, "O_O_bonds": 0}, "structure_from_the_learned_potentials": {"cell_angstrom": [10.5, 10.5, 29.0], "elements": "O Si O O O O O O O O O O O Si Si Si O O Si Si O O O O Si Si O Si Si O Si O Si O O O O Si O Si Si O O O Si O O O O O Si O O O O O O O Si O Si O Si O O Si Si Si Si O O O O Hf O O O Hf O O O Hf O O Hf O O Hf Hf O O Hf O O O O Hf O O O O Hf Hf O Hf O Hf Hf O Hf O O O Hf O O Hf O O Hf O O O Hf Hf O Hf O O O O Hf Hf O O Hf O O O O O Hf O O O O O In O O In O In O In O O O In Lu In O Lu O", "tags": "10011000111011110011001000001110011011000111110101101001111000011100110012112122211122112221111112212122222121121222112122112111221221122111222111111111111111111111", "positions_angstrom": [[0.396, 0.433, 16.067], [8.002, 7.991, 6.007], [7.133, 3.147, 7.378], [8.019, 6.417, 9.349], [1.084, 6.779, 10.512], [8.863, 3.274, 5.47], [6.727, 7.056, 5.62], [1.797, 2.548, 8.457], [9.008, 8.769, 9.935], [5.036, 6.926, 12.588], [3.92, 10.103, 13.179], [3.029, 1.208, 6.543], [9.087, 2.255, 18.482], [9.702, 0.84, 14.999], [0.843, 7.739, 11.815], [3.96, 4.742, 17.769], [7.755, 9.486, 5.345], [6.931, 1.698, 5.121], [4.763, 5.64, 11.597], [4.144, 0.217, 11.671], [6.109, 5.636, 7.753], [7.339, 0.576, 7.482], [1.572, 4.936, 15.711], [2.779, 5.827, 8.359], [5.842, 5.8, 6.166], [6.678, 1.872, 8.248], [9.803, 2.257, 7.926], [6.895, 0.259, 5.923], [4.493, 8.82, 9.377], [7.095, 4.832, 14.035], [10.47, 3.21, 18.67], [10.271, 7.116, 8.138], [10.006, 3.238, 6.607], [4.863, 4.385, 12.6], [7.124, 3.073, 12.112], [5.298, 10.439, 5.925], [5.894, 5.503, 10.452], [6.691, 1.692, 11.354], [10.113, 4.796, 7.053], [2.876, 5.554, 6.759], [8.895, 7.682, 8.797], [7.044, 1.952, 9.791], [10.112, 2.494, 14.82], [5.674, 7.764, 9.139], [0.492, 1.649, 8.86], [0.247, 1.464, 10.498], [8.03, 8.326, 7.592], [3.334, 5.675, 10.893], [1.516, 6.285, 6.174], [4.895, 9.64, 10.712], [6.168, 3.697, 13.241], [4.183, 9.732, 8.091], [5.072, 1.538, 11.618], [0.881, 2.665, 5.958], [4.234, 6.1, 6.035], [1.078, 0.076, 8.806], [2.484, 0.278, 17.683], [1.945, 7.575, 12.955], [2.528, 6.547, 9.793], [3.01, 3.944, 6.566], [10.464, 6.344, 6.714], [6.355, 4.455, 5.351], [4.367, 0.51, 7.128], [9.899, 7.58, 12.51], [2.713, 0.538, 10.983], [6.428, 6.328, 9.166], [2.219, 2.569, 6.877], [7.271, 3.165, 5.765], [1.262, 0.112, 10.452], [3.107, 8.056, 9.705], [9.401, 7.14, 5.708], [5.075, 1.674, 8.031], [0.118, 4.636, 19.447], [9.2, 10.053, 23.451], [5.136, 0.363, 15.806], [0.404, 7.968, 16.176], [5.7, 8.59, 22.058], [9.245, 6.029, 19.851], [2.2, 0.813, 21.871], [2.201, 3.338, 22.059], [7.451, 0.847, 23.827], [7.894, 8.388, 18.115], [1.356, 2.58, 18.0], [5.833, 1.7, 18.141], [7.449, 7.471, 22.347], [3.949, 6.098, 23.818], [5.311, 4.466, 18.683], [5.381, 2.31, 16.22], [2.201, 10.055, 23.452], [3.952, 8.905, 23.878], [9.198, 0.807, 21.868], [4.191, 8.148, 17.324], [7.365, 1.906, 20.269], [2.212, 7.84, 18.196], [2.686, 4.867, 18.765], [7.648, 7.391, 20.169], [5.605, 0.452, 19.712], [3.951, 0.847, 23.822], [2.201, 8.588, 22.06], [3.806, 3.445, 16.786], [5.701, 6.064, 21.866], [1.393, 3.025, 15.971], [3.95, 2.222, 22.352], [9.2, 3.333, 22.062], [5.7, 4.807, 23.448], [7.447, 3.657, 23.877], [3.949, 7.474, 22.349], [7.146, 3.179, 18.705], [7.449, 8.905, 23.874], [2.212, 6.504, 19.735], [3.942, 1.695, 20.184], [0.452, 3.654, 23.877], [2.927, 8.827, 15.746], [5.701, 10.056, 23.451], [9.202, 8.584, 22.059], [0.448, 6.095, 23.827], [9.225, 0.544, 19.682], [8.123, 0.922, 15.392], [9.204, 6.057, 21.866], [2.128, 1.195, 19.449], [2.195, 6.062, 21.868], [3.951, 3.657, 23.877], [7.935, 8.534, 16.099], [0.938, 9.474, 17.535], [0.45, 7.468, 22.352], [0.4, 7.233, 20.268], [0.173, 6.029, 16.61], [0.75, 10.233, 19.558], [0.451, 8.904, 23.879], [7.45, 6.098, 23.819], [7.442, 0.457, 11.975], [2.2, 4.806, 23.45], [7.449, 2.22, 22.353], [7.663, 4.791, 19.687], [9.46, 9.733, 18.081], [0.451, 2.219, 22.351], [5.7, 3.339, 22.057], [5.301, 8.034, 15.189], [4.078, 6.152, 17.012], [0.355, 2.189, 20.149], [5.703, 0.813, 21.87], [9.2, 4.805, 23.451], [0.448, 0.845, 23.823], [4.64, 9.569, 18.753], [2.64, 2.103, 14.813], [4.011, 7.137, 20.217], [7.44, 9.988, 19.448], [8.612, 3.902, 15.38], [5.741, 2.625, 14.324], [9.328, 5.925, 15.2], [3.666, 8.066, 13.816], [9.228, 6.813, 18.001], [3.079, 0.246, 15.206], [0.74, 9.358, 11.315], [5.895, 6.234, 19.696], [6.073, 7.519, 17.976], [7.575, 8.528, 13.454], [10.045, 4.026, 17.113], [6.586, 6.828, 14.096], [8.865, 9.495, 11.835], [6.762, 9.866, 14.947], [9.845, 10.221, 13.812], [9.538, 8.143, 14.578], [7.056, 3.449, 16.653]]}, "structure_after_r2SCAN": {"cell_angstrom": [10.5, 10.5, 29.0], "elements": "O Si O O O O O O O O O O O Si Si Si O O Si Si O O O O Si Si O Si Si O Si O Si O O O O Si O Si Si O O O Si O O O O O Si O O O O O O O Si O Si O Si O O Si Si Si Si O O O O Hf O O O Hf O O O Hf O O Hf O O Hf Hf O O Hf O O O O Hf O O O O Hf Hf O Hf O Hf Hf O Hf O O O Hf O O Hf O O Hf O O O Hf Hf O Hf O O O O Hf Hf O O Hf O O O O O Hf O O O O O In O O In O In O In O O O In Lu In O Lu O", "tags": "10011000111011110011001000001110011011000111110101101001111000011100110012112122211122112221111112212122222121121222112122112111221221122111222111111111111111111111", "positions_angstrom": [[0.718, 0.485, 15.91], [8.002, 7.991, 6.007], [7.133, 3.147, 7.378], [8.032, 6.422, 9.366], [1.128, 6.779, 10.488], [8.863, 3.274, 5.47], [6.727, 7.056, 5.62], [1.797, 2.548, 8.457], [9.038, 8.812, 9.891], [5.062, 6.995, 12.539], [3.997, 10.136, 13.112], [3.029, 1.208, 6.543], [9.494, 2.25, 18.319], [9.982, 0.912, 14.905], [0.907, 7.76, 11.768], [4.335, 4.732, 17.637], [7.755, 9.486, 5.345], [6.931, 1.698, 5.121], [4.785, 5.667, 11.604], [4.213, 0.27, 11.622], [6.109, 5.636, 7.753], [7.339, 0.576, 7.482], [1.924, 5.004, 15.545], [2.779, 5.827, 8.359], [5.842, 5.8, 6.166], [6.678, 1.872, 8.248], [9.803, 2.257, 7.926], [6.895, 0.259, 5.923], [4.548, 8.832, 9.369], [7.31, 4.975, 13.891], [10.858, 3.226, 18.492], [10.271, 7.116, 8.138], [10.006, 3.238, 6.607], [4.976, 4.461, 12.654], [7.204, 3.202, 11.941], [5.298, 10.439, 5.925], [5.884, 5.526, 10.433], [6.753, 1.747, 11.358], [10.113, 4.796, 7.053], [2.876, 5.554, 6.759], [8.895, 7.682, 8.797], [7.099, 1.869, 9.778], [10.396, 2.552, 14.66], [5.737, 7.795, 9.112], [0.494, 1.646, 8.849], [0.273, 1.439, 10.488], [8.03, 8.326, 7.592], [3.344, 5.635, 10.921], [1.516, 6.285, 6.174], [4.973, 9.697, 10.665], [6.367, 3.823, 13.159], [4.183, 9.732, 8.091], [5.133, 1.597, 11.595], [0.881, 2.665, 5.958], [4.234, 6.1, 6.035], [1.107, 0.089, 8.766], [2.886, 0.35, 17.481], [1.973, 7.606, 12.95], [2.578, 6.529, 9.803], [3.01, 3.944, 6.566], [10.464, 6.344, 6.714], [6.355, 4.455, 5.351], [4.367, 0.51, 7.128], [9.944, 7.638, 12.414], [2.785, 0.586, 10.917], [6.445, 6.341, 9.155], [2.219, 2.569, 6.877], [7.271, 3.165, 5.765], [1.339, 0.129, 10.405], [3.201, 8.024, 9.752], [9.401, 7.14, 5.708], [5.075, 1.674, 8.031], [0.488, 4.643, 19.281], [9.615, 10.034, 23.301], [5.455, 0.46, 15.659], [0.69, 7.996, 16.023], [6.115, 8.57, 21.908], [9.638, 6.046, 19.7], [2.615, 0.793, 21.721], [2.616, 3.318, 21.91], [7.866, 0.827, 23.677], [8.254, 8.409, 17.97], [1.734, 2.612, 17.809], [6.266, 1.716, 18.006], [7.864, 7.452, 22.198], [4.364, 6.078, 23.669], [5.698, 4.447, 18.526], [5.781, 2.373, 16.132], [2.616, 10.035, 23.303], [4.366, 8.886, 23.729], [9.613, 0.787, 21.718], [4.585, 8.138, 17.159], [7.789, 1.898, 20.12], [2.598, 7.859, 18.058], [3.085, 4.857, 18.66], [8.041, 7.394, 20.027], [6.015, 0.458, 19.558], [4.366, 0.828, 23.673], [2.616, 8.568, 21.91], [4.16, 3.446, 16.638], [6.116, 6.044, 21.716], [1.714, 3.095, 15.778], [4.365, 2.203, 22.202], [9.615, 3.313, 21.913], [6.115, 4.787, 23.298], [7.862, 3.637, 23.728], [4.364, 7.454, 22.2], [7.578, 3.189, 18.575], [7.864, 8.886, 23.725], [2.614, 6.516, 19.59], [4.35, 1.678, 20.022], [0.866, 3.634, 23.728], [3.121, 8.915, 15.707], [6.116, 10.036, 23.301], [9.617, 8.565, 21.91], [0.862, 6.076, 23.678], [9.645, 0.535, 19.52], [8.42, 1.021, 15.367], [9.619, 6.037, 21.717], [2.53, 1.236, 19.259], [2.61, 6.042, 21.719], [4.366, 3.637, 23.728], [8.178, 8.644, 15.968], [1.356, 9.481, 17.34], [0.865, 7.448, 22.203], [0.798, 7.23, 20.12], [0.509, 6.062, 16.452], [1.18, 10.264, 19.362], [0.866, 8.884, 23.729], [7.865, 6.078, 23.669], [7.507, 0.565, 12.105], [2.615, 4.786, 23.301], [7.864, 2.2, 22.203], [8.052, 4.79, 19.581], [9.873, 9.698, 17.946], [0.866, 2.2, 22.202], [6.115, 3.32, 21.907], [5.461, 8.12, 15.115], [4.424, 6.14, 16.87], [0.765, 2.203, 19.981], [6.118, 0.794, 21.721], [9.615, 4.785, 23.302], [0.863, 0.825, 23.673], [5.077, 9.596, 18.546], [2.878, 2.165, 14.577], [4.414, 7.144, 20.068], [7.85, 9.991, 19.3], [8.916, 3.981, 15.201], [6.102, 2.696, 14.234], [9.654, 5.956, 15.053], [3.719, 8.132, 13.783], [9.569, 6.817, 17.847], [3.384, 0.361, 15.179], [0.842, 9.362, 11.251], [6.288, 6.217, 19.547], [6.448, 7.478, 17.828], [7.723, 8.587, 13.35], [10.401, 4.054, 16.954], [6.682, 6.929, 13.969], [8.964, 9.597, 11.772], [7.06, 10.015, 14.767], [10.012, 10.282, 13.718], [9.747, 8.173, 14.491], [7.438, 3.541, 16.54]]}, "run_times": ["melt and quench of 2 cells with the learned potential PET-MAD, 64 runs (164 atoms): 2,206 to 5,253 s each on 4 vCPUs (AMD EPYC, Intel Xeon).", "r²SCAN relaxation, 128 runs (164 atoms): 121 to 874 s each on 16 vCPUs (AMD EPYC, Intel Xeon).", "HSE06 single point, 4 runs (164 atoms): 380 to 559 s each on 16 vCPUs (AMD EPYC)."]}